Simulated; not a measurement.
{"formula": "Zr3SnCN", "space_group": "P-3m1", "property": "plasma frequency and Fermi velocity", "method": {"name": "r²SCAN", "program": "The DFT code and BoltzTraP2 26.3.1", "known_error": "In our tests on 28 metals, its plasma frequencies missed the measured ones by 13% in the median and were mostly too high, most of all in the magnets Fe and FeSn, at 1.7 and 2.6 times the measured."}, "notes": ["BoltzTraP2 interpolated the bands from 355 irreducible k-points. The sums over the Fermi surface are at 300 K, without spin–orbit coupling. The plasma frequency is Drude's, unscreened. All electrons are taken to have one mean free path λ, which isn't calculated. Correlations that make electrons heavier are left out."], "structure": {"cell": {"a": 3.31, "c": 20.109}, "sites": [["Zr", "1a", 0, 0, 0], ["Zr", "1b", 0, 0, 0.5], ["Zr", "2d", "1/3", "2/3", 0.1297], ["Zr", "2d", "1/3", "2/3", 0.3706], ["Sn", "2c", 0, 0, 0.251], ["C", "2d", "1/3", "2/3", 0.93], ["N", "2d", "1/3", "2/3", 0.5636]], "relaxed_in": "r²SCAN", "starting_structure": "a calculated one from the Open Quantum Materials Database"}, "values": {"plasma_frequency_eV": 3.34, "rms_fermi_velocity_1e5_m_per_s": 5.77, "resistivity_times_mean_free_path_1e-16_ohm_m2": 26.8, "lowest_plasma_frequency_eV": 1.95, "highest_plasma_frequency_eV": 3.86, "resistivity_times_mean_free_path_along_best_axis_1e-16_ohm_m2": 20.3, "resistivity_times_mean_free_path_along_worst_axis_1e-16_ohm_m2": 75.7}, "ground_state": {"method": "r²SCAN", "program": "dft", "energy_above_hull_meV_per_atom": 43, "magnetic_order": "none"}, "notes_on_the_results": {"notes": ["The plasma frequency is 3.86 eV in the ab plane and 1.95 along c, with a root mean square of 3.34. On their own k-mesh, these sums have 0.20 states per eV and atom at the Fermi level.", "The resistivity times λ is 20.3 × 10⁻¹⁶ Ω m² in the ab plane and 75.7 along c, with a harmonic mean of 26.8."]}, "run_times": {"this_property": ["r²SCAN single point with band energies (12 atoms, 288 k-points, bands at 54 k-points): 21 s on 4 vCPUs (AMD EPYC).", "r²SCAN single point with band energies, 4 runs (12 atoms, 288 k-points): from 13 s (bands at 165 k-points) to 20 s (bands at 320 k-points) on 16 vCPUs (AMD EPYC), summing to 62 s.", "BoltzTraP2, band interpolation and Boltzmann transport, 3 runs (12 atoms, 8 bands): from 4 s (54 irreducible k-points) to 6 s (165 irreducible k-points) on 4 vCPUs (AMD EPYC), summing to 15 s.", "Together these used 19 vCPU-minutes."]}}